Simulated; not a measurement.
{"formula": "GaCrSe3", "space_group": "Pnma", "property": "electronic permittivity and Born charges", "method": {"name": "HSE06 perturbation theory, with the ions held, on the structure from r²SCAN, in its magnetic order", "program": "dft", "known_error": "In our tests of HSE06 on 15 magnetic insulators, beside four in which it gave no value or didn't finish, the electronic permittivity was typically 6% from the measured one, and no crystal's mean error was much over 10%, except in two compounds of Eu, whose values were 20 and 51% too high."}, "notes": ["The structure's stability wasn't tested in HSE06.", "The remaining notes are on the crystal's structure and ground state.", "r²SCAN can choose the wrong magnetic order, or give one to a crystal that really has none."], "caution": "Some of these results are doubtful; see the notes after them.", "values": {"electronic_permittivity": null, "refractive_index": null, "principal_refractive_indices": null, "birefringence": null, "reflectance_below_the_gap": null, "electronic_polarisability_Å3_per_formula_unit": null, "electronic_permittivity_tensor": null, "born_charges_e": null}, "structure": {"cell": {"a": 10.268, "b": 3.762, "c": 12.494}, "sites": [["Ga", "4c", 0.2344, 0.25, 0.2066], ["Cr", "4c", 0.4032, 0.25, 0.89], ["Se", "4c", 0.2655, 0.25, 0.3955], ["Se", "4c", 0.4091, 0.25, 0.6817], ["Se", "4c", 0.4271, 0.25, 0.0952]], "relaxed_in": "r²SCAN", "starting_structure": "a measured one from the Crystallography Open Database"}, "ground_state": {"method": "r²SCAN", "program": "dft", "energy_above_hull_meV_per_atom": 0, "magnetic_order": "antiferromagnetic"}, "notes_on_the_results": {"notes": ["The numbers that follow are only as calculated, and are too unsure to count as results. The response to a field didn't converge with the k-points of our usual mesh, and a run on a finer one gave no result.", "Electronic permittivity ε∞, with the ions held: 6.32 along a, 7.95 along b and 6.65 along c, with a mean of 6.97. Well below the gap and above the vibrations, the mean gives a refractive index of 2.641, and the birefringence is 0.307.", "Born charges in e, as means over directions: Ga +2.47 (principal values +0.72, +2.67 and +4.00), Cr +1.83 (principal values +0.63, +2.12 and +2.75), Se1 −1.26 (principal values −1.85, −1.38 and −0.56), Se2 −1.47 (principal values −2.12, −1.78 and −0.52), Se3 −1.56 (principal values −2.10, −1.45 and −1.15).", "Where the gap without exact exchange is narrow or closed, as it is here, HSE06's electronic permittivity can be far off.", "The remaining notes are on the crystal's structure and ground state.", "Without a U, the gap in r²SCAN of a compound with moments on an open d shell can be several times too narrow."]}, "run_times": {"this_property": ["HSE06 single point (20 atoms, 20 k-points, spin-polarised): 83 s on 16 vCPUs (AMD EPYC).", "HSE06 DFPT permittivity and Born charges with their ground state (20 atoms, 20 k-points, spin-polarised): 1.9 h on 32 vCPUs (AMD EPYC).", "PBEsol+U single point (20 atoms, 20 k-points, spin-polarised): 28 s on 4 vCPUs (AMD EPYC).", "PBEsol+U single point (20 atoms, 84 k-points, spin-polarised): 23 s on 16 vCPUs (AMD EPYC).", "PBEsol+U single point with band energies, 3 runs (20 atoms, 84 k-points, spin-polarised): from 24 s (bands at 9 k-points) to 58 s (bands at 95 k-points) on 16 vCPUs (AMD EPYC), summing to 1.9 min.", "HSE06 DFPT permittivity and Born charges with their ground state, unfinished (20 atoms, 72 k-points, spin-polarised): 12 h on 32 vCPUs (AMD EPYC).", "Together these used 434 vCPU-hours."]}}